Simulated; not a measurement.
{"property": "binding energies and charge levels of a defect pair", "host": "wurtzite GaN", "formula": "GaN", "space_group": "P6_3mc", "defect": "Cd on a site of Ga next to an interstitial Ga", "symbol": "Cd_Ga–Ga_i", "method": "The defects' values and the gaps are calculated by DFT, and not measured. The main ones are the hybrid HSE06's, with r²SCAN's beside them where those were obtained. The program is the DFT code, a plane-wave PAW code, at 420 eV, with one mean-value k-point in each supercell. In every functional the cell is held at r²SCAN's lattice, and the host's sites and the distances between them are r²SCAN's. At each charge r²SCAN relaxed many starts in the small cell (sites, bonds made or broken, spins and random moves), and the best of those in the main cell. HSE06 then relaxed the best few at the charges that might be stable, with further starts where a carrier might settle on one atom. Charged cells have Kumagai and Oba's correction (Phys. Rev. B 89, 195205), by our own code, with the static permittivity. Band edges are the perfect crystal's in the same functional, a hybrid's from a coarse mesh plus r²SCAN's change to a fine one, and they aren't shifted to the measured gap. As a check of the size, r²SCAN's lowest structures were relaxed again in the large cell. There is no spin–orbit coupling, dispersion term or vibrational energy. Each run's spin is collinear and fixed. Open shells with no net spin were tried only on dangling bonds in a covalent crystal, or where some moments had turned over by themselves. Holes on separate anions were mostly tried only with parallel spins, so their net spin is undecided.", "known_error": "Against 60 measured levels of pairs, most of them in Si and none a deep one in an oxide, this method's HSE06 missed by 0.09 eV on average and by at most 0.42, so close levels or spins may be in the wrong order, and 14 of the 60 came out metastable or at or beyond a band's edge. Against 18 measured binding energies HSE06 missed by 0.21 eV on average and by at most 0.74, nearly always binding too strongly. Other functionals' values weren't checked against measurements. Levels in wide-gap oxides and nitrides are probably less sure, since they move with the share of exact exchange. The large cell moved about 95% of r²SCAN's levels and bindings by 0.09 eV or less, though it tends to move a layered host's further. Searching 61 defects again, with three times the random moves, found a lower state in HSE06 for 5 of them, by 0.2 to 0.5 eV, and at 7 of 183 stable charges.", "definitions": "The two parts are nearest neighbours of their kinds of site, and an interstitial lies beside its partner or on an atom beside it. A binding energy is the separate parts' energy less the pair's, so it's positive where they attract. At a fixed charge the parts share it in the cheapest way that their counted states allow, which may leave a hole (h⁺) or an electron (e⁻) to the crystal. At a given Fermi level each has its own stable charge, and electrons come and go at that level. A neutral defect is the lowest of its neutral state and its charged ones with their carriers given to the crystal, at the band's edge or self-trapped. Each charge has the lowest sites, shape and spin that were found for it, so a level may join states on unlike sites. Levels are thermodynamic. Stable charges, structures and unlabelled values are HSE06's. A level at or just beyond an edge is of a localised state, and may lie inside the real gap, above all where HSE06's is too narrow. Another functional's values are for the same charges, from its own valence band, and may lie outside its own gap. They're left out where no such state was obtained in it, or its lowest isn't counted. A state isn't counted if a carrier has over 30% of its weight spread on the far half of the atoms, so shallow, hydrogen-like levels are missing, and such a donor or acceptor shows as charged across the gap. Nor is one in which the host breaks down at an extreme charge, by joining its anions with more holes than the parts bring or by further atoms leaving their sites, though most that have a milder charge's shape do count, as do most pairs with v_O at +2. Such states weren't searched in full. A state's energy is its cell's less the perfect cell's, with its electrons exchanged at the valence band's top and no reservoir for its atoms. Its nearest atoms are in Å from its middle. An atom's moment is the spin in its share of the cell, which can be a neighbour's dangling bond's. A small v is a vacancy.", "notes_with_values_in_HSE06_unless_they_name_another_method": [], "band_gap_eV": {"HSE06": 3.2, "r2SCAN": 2.35}, "binding_energies": {"at_fixed_charge": [{"reaction": "Cd_Ga(-1) + Ga_i(+3) → Cd_Ga–Ga_i(+2)", "binding_eV": {"HSE06": 2.4, "r2SCAN": 2.39, "r2SCAN_in_the_large_cell": 2.41}}, {"reaction": "Cd_Ga(-1) + Ga_i(+1) → Cd_Ga–Ga_i(0)", "binding_eV": {"HSE06": 0.94, "r2SCAN": 0.92, "r2SCAN_in_the_large_cell": 0.92}}], "by_fermi_level_in_HSE06": [{"fermi_level": "the valence band's top", "reaction": "Cd_Ga(0) + Ga_i(+3) + e⁻ → Cd_Ga–Ga_i(+2)", "binding_eV": {"HSE06": 1.93}}, {"fermi_level": "mid-gap", "reaction": "Cd_Ga(-1) + Ga_i(+3) → Cd_Ga–Ga_i(+2)", "binding_eV": {"HSE06": 2.4}}, {"fermi_level": "the conduction band's bottom", "reaction": "Cd_Ga(-1) + Ga_i(+1) → Cd_Ga–Ga_i(0)", "binding_eV": {"HSE06": 0.94}}], "between_neutral_defects_in_HSE06": {"binding_eV": {"HSE06": 3.67}, "with_their_carriers_in_the_crystal": ["Ga_i(+1)"]}}, "stable_charges_in_HSE06": [2, 0], "charge_transition_levels": [{"transition": "(+2/0)", "above_valence_band_eV": {"HSE06": 2.73, "r2SCAN": 2.15, "r2SCAN_in_the_large_cell": 2.16}, "below_conduction_band_in_HSE06_eV": 0.47}], "levels_of_metastable_charges_between": [{"transition": "(+2/+1)", "above_valence_band_eV": {"HSE06": 2.85, "r2SCAN": 2.19}, "below_conduction_band_in_HSE06_eV": 0.35}, {"transition": "(+1/0)", "above_valence_band_eV": {"HSE06": 2.61, "r2SCAN": 2.12}, "below_conduction_band_in_HSE06_eV": 0.59}], "parts_alone": {"Cd_Ga": {"stable_charges_in_HSE06": [0, -1], "charge_transition_levels": [{"transition": "(0/-1)", "above_valence_band_eV": {"HSE06": 0.47, "r2SCAN": 0.24, "r2SCAN_in_the_large_cell": 0.23}, "below_conduction_band_in_HSE06_eV": 2.73}]}, "Ga_i": {"stable_charges_in_HSE06": [3, 2, 1], "charge_transition_levels": [{"transition": "(+3/+2)", "above_valence_band_eV": {"HSE06": 1.97, "r2SCAN": 1.33, "r2SCAN_in_the_large_cell": 1.33}, "below_conduction_band_in_HSE06_eV": 1.23}, {"transition": "(+2/+1)", "above_valence_band_eV": {"HSE06": 2.02, "r2SCAN": 1.51, "r2SCAN_in_the_large_cell": 1.51}, "below_conduction_band_in_HSE06_eV": 1.17}]}}, "states": [{"method": "HSE06", "charge": 3, "stable_for_fermi_levels_eV": null, "net_spin_μB": 1, "structure": "One Cd lies on a 4-fold site of Ga, with 4 N at 2.13 to 2.26 Å. One Ga lies between the sites, with 4 N at 1.90 to 2.21 Å and 6 Ga at 2.37 to 2.63 Å. Those two atoms are 4.16 Å apart. Its largest moments, in μB, are 0.51 on N and 0.10 on N.", "energy_eV": {"HSE06": -8253.019}, "of_which_Kumagai_Oba_correction_eV": 2.006}, {"method": "HSE06", "charge": 2, "stable_for_fermi_levels_eV": [0.0, 2.73], "net_spin_μB": 0, "structure": "One Ga lies between the sites, with 4 N at 1.85 to 2.04 Å, 1 Cd at 2.40 Å and 3 Ga at 2.54 to 2.65 Å. One Cd lies between the sites, with 5 N at 2.04 to 2.41 Å and 5 Ga at 2.40 to 2.62 Å. A 4-fold site of Ga is empty, 1.09 Å from the Ga and 1.52 Å from the Cd. Those two atoms are 2.40 Å apart.", "energy_eV": {"HSE06": -8254.324}, "of_which_Kumagai_Oba_correction_eV": 1.08, "nearest_atoms": ["Ga -0.45 0.26 -1.01", "Cd 0.76 -0.44 0.94", "N -2.03 1.17 -0.71", "N -0.30 -1.70 -0.68", "N 1.32 1.11 -0.68", "N -0.32 0.19 2.55", "N -0.33 0.19 -3.05", "N 1.25 -2.55 2.00", "N 2.84 0.19 2.01", "Ga -2.10 1.21 -2.70", "Ga 3.04 0.21 -0.01", "Ga 1.33 -2.73 -0.02", "Ga -0.41 -1.74 2.88", "Ga 1.30 1.22 2.89", "Ga -0.30 -1.80 -2.67", "Ga 1.41 1.16 -2.67"], "next_state_found": {"method": "HSE06", "higher_by_eV": {"HSE06": 0.35}, "net_spin_μB": 0, "structure": "One Cd lies between the sites, with 6 N at 2.16 to 2.45 Å and 6 Ga at 2.38 to 2.63 Å."}}, {"method": "HSE06", "charge": 1, "stable_for_fermi_levels_eV": null, "net_spin_μB": 1, "structure": "One Ga lies between the sites, with 3 N at 1.93 to 2.02 Å, 1 Cd at 2.43 Å and 5 Ga at 2.46 to 2.60 Å. One Cd lies 0.38 Å from a 4-fold site of Ga, with 4 N at 2.06 to 2.58 Å and 1 Ga at 2.43 Å. Those two atoms are 2.43 Å apart. Its largest moments, in μB, are 0.32 on Ga, 0.11 on N and 0.10 on N.", "energy_eV": {"HSE06": -8251.474}, "of_which_Kumagai_Oba_correction_eV": 0.376}, {"method": "HSE06", "charge": 0, "stable_for_fermi_levels_eV": [2.73, 3.2], "net_spin_μB": 0, "structure": "One Ga lies between the sites, with 3 N at 1.92 to 2.06 Å, 5 Ga at 2.28 to 2.60 Å and 1 Cd at 2.70 Å. One Cd lies on a 4-fold site of Ga, with 4 N at 2.11 to 2.28 Å and 1 Ga at 2.70 Å. Those two atoms are 2.70 Å apart. Of the host's other atoms, these have drawn apart: Ga–N from 1.95 to 3.15 Å.", "energy_eV": {"HSE06": -8248.866}, "of_which_Kumagai_Oba_correction_eV": 0, "nearest_atoms": ["Ga 1.03 0.59 -0.65", "Cd -1.03 -0.59 0.65", "N 2.23 1.29 0.67", "N 0.93 -1.41 -0.19", "N -0.76 1.51 -0.19", "N -2.70 -1.55 -0.21", "N -0.89 -0.52 2.77", "Ga 2.20 1.27 -2.48", "Ga 2.49 -0.69 0.82", "Ga 0.65 2.50 0.82", "Ga 0.76 -1.48 -2.20", "Ga -0.90 1.39 -2.20"], "next_state_found": {"method": "HSE06", "higher_by_eV": {"HSE06": 0.11}, "net_spin_μB": 0, "structure": "One Ga lies between the sites, with 3 N at 1.93 to 2.13 Å, 5 Ga at 2.29 to 2.68 Å and 1 Cd at 2.56 Å. One Cd lies on a 4-fold site of Ga, with 4 N at 2.10 to 2.39 Å and 1 Ga at 2.56 Å. Those two atoms are 2.56 Å apart. Of the host's other atoms, these have drawn apart: Ga–N from 1.95 to 3.10 Å."}}], "search": {"charges_tried": [-2, -1, 0, 1, 2, 3, 4], "r2SCAN_relaxations_in_the_small_cell": 445, "r2SCAN_relaxations_in_the_main_cell": 42, "HSE06_relaxations": 14}, "host_crystal": {"lattice": "relaxed in r²SCAN", "primitive_cell_Å": ["3.1830 0.0000 0.0000", "-1.5915 2.7566 0.0000", "0.0000 0.0000 5.1833"], "atoms_Å": ["Ga 0.0000 1.8377 0.0001", "Ga 1.5915 0.9189 2.5917", "N 0.0000 1.8377 1.9530", "N 1.5915 0.9189 4.5447"], "static_permittivity_in_r2SCAN_xx_yy_zz": [9.6, 9.6, 10.6], "supercells": {"small": {"atoms": 72, "nearest_image_Å": 9.9}, "main": {"atoms": 156, "nearest_image_Å": 12.6, "matrix": [[3, -1, 1], [-2, -3, 2], [1, -2, -2]], "k_point": [0.23, 0.27, 0.25]}, "large": {"atoms": 312, "nearest_image_Å": 16.4}}}, "run_times": ["search of many r²SCAN relaxations, four at a time, in the small cell, 12 runs (72 to 73 atoms): 732 to 1,672 s each on 16 vCPUs (AMD EPYC).", "r²SCAN relaxation, in the main cell, 43 runs: 49 to 214 s each on 8 vCPUs (AMD EPYC, Intel Xeon).", "HSE06 band edges, in the primitive cell (4 atoms): 11 s on 32 vCPUs (AMD EPYC).", "r²SCAN band edges, in the primitive cell, 2 runs (4 atoms): 6 to 9 s each on 32 vCPUs (AMD EPYC).", "HSE06 relaxation, in the main cell, 15 runs: 6 to 15 s each on one H100.", "r²SCAN relaxation, in the large cell: 58 s on 32 vCPUs (AMD EPYC).", "r²SCAN relaxation, in the large cell, 2 runs: 6 to 8 s each on one H100."]}